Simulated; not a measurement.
{"formula": "Ba4ZnIr2O10", "space_group": "Cmc2_1", "property": "electric field gradients and quadrupole couplings", "method": {"name": "r²SCAN", "program": "dft", "known_error": "These runs use the DFT code's usual PAW data, as the ground state did."}, "notes": ["The gradients are for atoms at rest. Vzz is the tensor's principal value of largest size. A coupling is the size of eQVzz/h, for the isotope's tabulated quadrupole moment Q (Stone, IAEA, INDC(NDS)-0833, 2021). A site's number counts its element's sites in the structure's order.", "Spin–orbit coupling is left out, which can move the gradients at and beside Ir. In our tests it moved some heavy elements' by next to nothing, and Bi's in Bi₂Se₃ by over half.", "The gradients are those of the magnetic state, whose order, uneven filling of the orbitals or slight distortion can give a site a gradient or an asymmetry that the structure's symmetry forbids. Where it makes a site's atoms differ, the largest is given. An NQR line leaves out the hyperfine field of that order, which would split it.", "The gradient at Ir depends on how its open d shell is filled, which spin–orbit coupling, left out here, can change. In our tests on four salts of Fe with nearly degenerate d orbitals, the splittings were mostly 1.6 to 3 times too large.", "The remaining notes are on the crystal's structure and ground state.", "The magnetic orders were compared without spin–orbit coupling, which is strong on Ir, and can change which is lowest.", "r²SCAN can choose the wrong magnetic order, or give one to a crystal that really has none."], "caution": "The crystal's structure or ground state is in some doubt; see the notes after the results.", "structure": {"cell": {"a": 5.841, "b": 13.456, "c": 13.116}, "sites": [["Ba", "4a", 0, 0.0048, 0], ["Ba", "4a", 0, 0.2206, 0.2428], ["Ba", "4a", 0, 0.2802, 0.5271], ["Ba", "4a", 0, 0.4854, 0.7675], ["Zn", "4a", 0, 0.4029, 0.0381], ["Ir", "4a", 0, 0.1227, 0.7382], ["Ir", "4a", 0, 0.2484, 0.8954], ["O", "4a", 0, 0.0175, 0.2409], ["O", "4a", 0, 0.2048, 0.0339], ["O", "4a", 0, 0.2779, 0.7442], ["O", "4a", 0, 0.4595, 0.5664], ["O", "8b", 0.2245, 0.3544, 0.9193], ["O", "8b", 0.2281, 0.1384, 0.854], ["O", "8b", 0.2396, 0.1328, 0.6381]], "relaxed_in": "r²SCAN", "starting_structure": "a guess, made by putting other elements into another crystal's structure, and relaxing or resizing it with learned potentials"}, "values": {"sites": {"Ba1": {"Vzz_1e21_V_per_m2": -8.49, "asymmetry": 0.7, "isotope": "137Ba", "quadrupole_coupling_size_MHz": 48.4, "highest_NQR_line_MHz": 26.1}, "Ba2": {"Vzz_1e21_V_per_m2": -6.87, "asymmetry": 0.49, "isotope": "137Ba", "quadrupole_coupling_size_MHz": 39.2, "highest_NQR_line_MHz": 20.4}, "Ba3": {"Vzz_1e21_V_per_m2": -15.4, "asymmetry": 0.4, "isotope": "137Ba", "quadrupole_coupling_size_MHz": 87.6, "highest_NQR_line_MHz": 45.0}, "Ba4": {"Vzz_1e21_V_per_m2": -5.12, "asymmetry": 0.53, "isotope": "137Ba", "quadrupole_coupling_size_MHz": 29.2, "highest_NQR_line_MHz": 15.3}, "Zn": {"Vzz_1e21_V_per_m2": -5.63, "asymmetry": 0.2, "isotope": "67Zn", "quadrupole_coupling_size_MHz": 16.6, "highest_NQR_line_MHz": 4.94}, "Ir1": {"Vzz_1e21_V_per_m2": 21.0, "asymmetry": 0.6, "Vzz_axis": "towards a neighbouring O", "isotope": "191Ir", "quadrupole_coupling_size_MHz": 415, "highest_NQR_line_MHz": 219}, "Ir2": {"Vzz_1e21_V_per_m2": -17.4, "asymmetry": 0.55, "Vzz_axis": "at 89° to its shortest bond (to O)", "isotope": "191Ir", "quadrupole_coupling_size_MHz": 343, "highest_NQR_line_MHz": 180}, "O1": {"Vzz_1e21_V_per_m2": 7.88, "asymmetry": 0.35, "isotope": "17O", "quadrupole_coupling_size_MHz": 4.88, "highest_NQR_line_MHz": 1.43}, "O2": {"Vzz_1e21_V_per_m2": 7.42, "asymmetry": 0.8, "isotope": "17O", "quadrupole_coupling_size_MHz": 4.59, "highest_NQR_line_MHz": 1.25}, "O3": {"Vzz_1e21_V_per_m2": -6.61, "asymmetry": 0.17, "isotope": "17O", "quadrupole_coupling_size_MHz": 4.09, "highest_NQR_line_MHz": 1.22}, "O4": {"Vzz_1e21_V_per_m2": 3.96, "asymmetry": 0.78, "isotope": "17O", "quadrupole_coupling_size_MHz": 2.45, "highest_NQR_line_MHz": 0.673}, "O5": {"Vzz_1e21_V_per_m2": 8.81, "asymmetry": 0.65, "isotope": "17O", "quadrupole_coupling_size_MHz": 5.45, "highest_NQR_line_MHz": 1.53}, "O6": {"Vzz_1e21_V_per_m2": -6.95, "asymmetry": 0.22, "isotope": "17O", "quadrupole_coupling_size_MHz": 4.3, "highest_NQR_line_MHz": 1.28}, "O7": {"Vzz_1e21_V_per_m2": 10.2, "asymmetry": 0.49, "isotope": "17O", "quadrupole_coupling_size_MHz": 6.3, "highest_NQR_line_MHz": 1.81}}}, "ground_state": {"method": "r²SCAN", "program": "dft", "energy_above_hull_meV_per_atom": 20, "magnetic_order": "antiferromagnetic"}, "notes_on_the_results": {"notes": ["By Löwdin's projections in the DFT code, Ir1's d orbitals hold 6.80 electrons, and dxy + dx²−y² − (dxz + dyz)/2 − dz² is +0.22, with z along the axis of Vzz; Ir2's d orbitals hold 6.90 electrons, and dxy + dx²−y² − (dxz + dyz)/2 − dz² is −0.17, with z along the axis of Vzz. These counts move charge from anions to cations, so they compare only between sites with like neighbours, and to about 0.03 electron. A positive imbalance makes Vzz more positive, but uneven p orbitals, which aren't counted, often outweigh it.", "The gradient at Ir1 and Ir2 is less sure than the known error says.", "The remaining notes are on the crystal's structure and ground state.", "The ground state's band edges weren't searched for again with spin–orbit coupling, so its gap with that may be too wide.", "Without a U, the gap in r²SCAN of a compound with moments on an open d shell can be several times too narrow.", "By the formula's charges, its Ir has four 5d electrons, and in an octahedron spin–orbit coupling usually leaves such an ion with no moment (J = 0). So the real crystal may well have no moments on Ir, and no order of them. In our tests K₂OsBr₆ and Ba₂YIrO₆ kept their moments even with the coupling, though both are really non-magnetic (Warzanowski et al., doi:10.1103/PhysRevB.108.125120, 2023; and Hammerath et al., arXiv:1707.06027, 2017)."]}, "run_times": {"this_property": ["r²SCAN single point with electric field gradients (68 atoms, 40 k-points, spin-polarised): 3.9 min on 16 vCPUs (Intel Xeon).", "r²SCAN single point (68 atoms, 40 k-points, spin-polarised): 7.2 min on 16 vCPUs (AMD EPYC).", "Together these used 3.0 vCPU-hours."]}}